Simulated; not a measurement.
{"formula": "Li2AgSn2", "space_group": "I4_1/amd", "property": "electron–phonon coupling and superconductivity", "method": {"name": "Harmonic phonons and their coupling to the electrons by linear response in PBEsol, with spin–orbit coupling, and then the isotropic Eliashberg equations, with an assumed μ* of 0.13, the conventional value (arXiv:cond-mat/9604124), which we take at the phonons' root mean square energy", "program": "dft", "known_error": "In our tests on 11 heavy superconductors it gave 0.4 to 3.4 times the measured transition temperatures, and typically 0.8 times."}, "notes": ["The mesh of phonons stands for a supercell 14 Å wide. The electrons' smearing of 0.4 eV, with which the phonons were calculated, can hide a weak charge-density wave. For the sums over the Fermi surface, the phonons and their coupling were interpolated onto a much denser mesh.", "A transition temperature of zero means that none was found down to 0.1 K.", "It's in PBEsol since we don't run r²SCAN's linear response with spin–orbit coupling."], "caution": "Some of these results are doubtful; see the notes after them.", "values": {"electron_phonon_coupling_lambda": 0.31, "lambda_by_the_element_that_moves": {"Li": 0.07, "Ag": 0.07, "Sn": 0.16}, "three_lowest_branches_share_of_lambda_percent": 25, "most_strongly_coupled_share_of_the_zone_that_gives_half_of_lambda_percent": 37, "superconducting_temperature_K": 0.0, "superconducting_temperature_at_other_mu_star_K": {"0.10": 0, "0.16": 0}, "superconducting_temperature_anisotropic_K": 0.0, "sommerfeld_coefficient_with_phonon_enhancement_mJ_per_K2_per_mol_of_formula_units": 3.8, "states_of_both_spins_at_fermi_level_per_eV_per_atom": 0.25, "plasma_energy_eV": 4.3, "root_mean_square_fermi_speed_1e6_m_per_s": 0.78, "coupling_weighted_logarithmic_mean_phonon_energy_meV": 12, "coupling_weighted_root_mean_square_phonon_energy_meV": 19, "lambda_times_mean_square_phonon_energy_meV2": 110, "phonon_energy_below_which_half_of_lambda_lies_meV": 15, "highest_phonon_energy_meV": 41}, "structure": {"origin_choice": 2, "cell": {"a": 4.57, "c": 20.14}, "sites": [["Li", "8e", 0, 0.25, 0.0502], ["Ag", "4a", 0, 0.75, 0.125], ["Sn", "8e", 0, 0.25, 0.2035]], "relaxed_in": "r²SCAN", "starting_structure": "a calculated one from the Materials Project"}, "ground_state": {"method": "r²SCAN", "program": "dft", "energy_above_hull_meV_per_atom": 0, "magnetic_order": "none"}, "notes_on_the_results": {"notes": ["The values aren't for the structure given, but for the one to which it relaxes again in PBEsol without spin–orbit coupling, where its volume is 2.5% smaller.", "With an eighth of the points on the mesh for the Fermi surface, λ comes out within 1%. The full mesh's density of states is within 3% of the converged one. The phonons' own mesh wasn't refined. The phonons were calculated directly at none of the wavevectors that would double the primitive cell, so an instability there could be missed."]}, "run_times": {"this_property": ["PBEsol single point, 2 runs (10 atoms): 5 s (75 k-points) and 12 s (512 k-points) on 4 vCPUs (AMD EPYC).", "PBEsol relaxation (10 atoms, 243 k-points, 5 steps): 11 s on 4 vCPUs (AMD EPYC).", "PBEsol+SOC DFPT electron–phonon coupling with its ground state, Boltzmann resistivity and Eliashberg equations (10 atoms, 72 k-points, 9-point q-mesh, 1,944-point fine k- and q-mesh): 64 min on 60 vCPUs (Intel Xeon).", "Together these used 64 vCPU-hours."]}}